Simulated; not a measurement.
{"formula": "CdSe", "space_group": "P6_3mc", "property": "relaxed structure and ground state", "method": {"name": "optB86b-vdW", "program": "VASP 6.6.1", "in_general": "The crystal is relaxed with density functional theory in VASP, a plane-wave PAW code, using optB86b-vdW, a nonlocal van der Waals functional, with spin. DFT starts from a learned potential's guess (PET-MAD or PET-OMat) where that lies near the starting structure, and from the starting structure too where the guess goes far. A few collinear magnetic orders are tried wherever a moment survives, and the relaxation keeps the starting symmetry unless such an order lowers it. All this is at 0 K, for perfectly ordered crystals, without zero-point energy, spin–orbit coupling or a Hubbard U. VASP gives the energies, forces and stresses, and our own optimiser moves the atoms and the cell, with the stress corrected for the finite cutoff."}, "values": {"volume_Å3_per_atom": 28.9, "density_g_per_cm3": 5.5, "formation_energy_eV_per_atom": -0.561, "band_gap_eV": 0.48, "least_direct_gap_eV": 0.48, "magnetic_order": "none"}, "structure": {"cell": {"a": 4.338, "c": 7.092}, "sites": [["Cd", "2b", "1/3", "2/3", 0], ["Se", "2b", "1/3", "2/3", 0.3752]], "relaxed_in": "optB86b-vdW", "starting_structure": "a measured one from the Crystallography Open Database", "before_relaxation": {"space_group": "P6_3mc", "cell": {"a": 4.299, "c": 7.01}, "sites": [["Cd", "2b", "1/3", "2/3", 0], ["Se", "2b", "1/3", "2/3", 0.3768]]}}, "measured": ["Measured at an unlisted temperature: a = 4.299 Å and c = 7.010 Å (Freeman et al., Acta Crystallographica A, 1977; COD 9016056). The relaxed volume is 3.0% larger. In the measured cell, the relaxed fractional coordinates put every atom within 0.01 Å of its measured place."], "notes_on_the_results": {"notes": ["Relaxed CdSe: space group P6_3mc, 4 atoms in the primitive cell, 28.90 Å³ per atom, 5.50 g/cm³", "Neighbours: Cd has 4 Se at 2.66 Å [CdSe₄ tetrahedron]. Se has 4 Cd at 2.66 Å.", "Formation energy: −0.561 eV per atom, from hcp Cd (space group P6_3/mmc) and trigonal Se (space group P3_121).", "Magnetism: no moments survive from a start with parallel spins.", "Band gap (optB86b-vdW): 0.48 eV, direct, at Γ."]}, "run_times": {"this_calculation": ["VASP, optB86b-vdW single point, 3 runs (4 atoms): from 21 s (75 k-points, spin-polarised, light settings) to 29 s (288 k-points) on 16 vCPUs (AMD EPYC), summing to 75 s.", "The learned potential PET-OMat, finite-difference Hessian to precondition DFT's relaxation (4 atoms): 9 s on 4 vCPUs (AMD EPYC).", "VASP, optB86b-vdW relaxation (4 atoms, 108 k-points, 3 steps): 36 s on 16 vCPUs (Intel Xeon).", "VASP, optB86b-vdW single point with band energies (4 atoms, 245 k-points, bands at 98 k-points): 45 s on 16 vCPUs (AMD EPYC).", "Together these used 42 vCPU-minutes."]}}